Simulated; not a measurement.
{"material": "amorphous Si₇₇Zn₂₃ oxide", "nominal_atomic_percent": {"O": 63.9, "Si": 27.8, "Zn": 8.3}, "how_its_cells_were_made": "The learned potential PET-MAD-S 1.6 cooled 6 melts of about 101 atoms (starting temperature 3800 to 4300 K) at 83 to 96 K/ps, with its pressure corrected to DFT's, to 45% of their starting temperature, and then to 300 K in a few ps. VASP, in r²SCAN+rVV10 without spin, then relaxed each glass's atoms and volume at 0 K. Springs kept the hot anions from pairing. So fast a quench leaves more disorder than a real glass has, and the composition may really crystallise or unmix.", "cell": "Number 4 of 6. One cell's values scatter about the glass's.", "atoms_in_the_cell": {"O": 64, "Si": 28, "Zn": 8}, "structure": {"method": "A learned potential's quench, last relaxed in r²SCAN+rVV10 by our DFT code.", "cubic_cell_side_angstrom": 11.213, "positions_angstrom": {"O": [[7.93, 0.57, 10.22], [1.12, 10.29, 0.84], [8.03, 7.88, 1.27], [3.69, 3.11, 0.75], [5.9, 4.64, 0.48], [3.67, 9.13, 2.76], [9.69, 8.45, 10.49], [0.08, 9.37, 5.11], [2.84, 6.93, 1.59], [1.61, 0.33, 4.73], [7.22, 6.58, 4.25], [10.23, 5.63, 8.46], [9.75, 10.99, 0.76], [5.22, 8.59, 8.71], [10.54, 3.74, 1.22], [1.51, 5.27, 8.11], [0.08, 0.66, 2.67], [6.67, 4.91, 8.58], [2.35, 6.44, 4.24], [9.17, 10.51, 4.06], [5.92, 1.95, 11.17], [6.58, 3.48, 6.42], [6.49, 10.05, 0.81], [10.13, 10.75, 9.36], [0.69, 2.78, 4.24], [9.27, 5.41, 2.93], [2.6, 8.34, 8.43], [7.37, 8.68, 5.82], [3.82, 10.53, 7.72], [9.28, 1.92, 5.21], [10.97, 3.19, 7.58], [10.74, 9.24, 2.52], [9.89, 6.19, 0.5], [10.1, 1.94, 10.54], [1.28, 2.11, 0.4], [9.11, 5.23, 5.52], [9.55, 7.69, 4.27], [3.34, 0.49, 0.53], [4.7, 3.61, 9.55], [0.41, 4.0, 10.04], [1.37, 10.46, 7.1], [4.79, 10.65, 4.63], [4.42, 3.64, 7.24], [6.77, 8.98, 3.23], [6.58, 2.15, 8.58], [6.45, 10.49, 7.4], [4.12, 6.44, 9.73], [4.04, 6.54, 7.2], [4.99, 8.0, 4.79], [8.78, 10.9, 6.5], [4.77, 1.96, 5.23], [8.51, 8.94, 8.2], [0.59, 5.77, 2.26], [4.69, 4.63, 4.72], [5.33, 1.31, 2.77], [7.76, 6.69, 10.15], [7.05, 0.71, 4.71], [5.44, 11.16, 9.66], [2.06, 10.62, 9.66], [11.16, 8.59, 8.28], [3.37, 9.1, 0.17], [5.39, 7.72, 1.31], [2.68, 9.18, 5.21], [2.48, 1.73, 2.69]], "Si": [[5.07, 3.47, 5.71], [5.49, 0.87, 4.28], [5.24, 10.18, 8.39], [5.86, 3.56, 8.17], [2.71, 1.91, 1.12], [6.64, 8.05, 4.54], [8.83, 6.21, 4.28], [6.5, 1.16, 9.85], [2.46, 10.43, 11.2], [7.8, 9.72, 6.99], [11.01, 10.62, 1.7], [9.5, 0.45, 10.52], [6.7, 8.71, 1.61], [1.42, 10.16, 5.52], [5.08, 3.41, 11.16], [0.12, 4.43, 8.49], [3.86, 8.21, 1.43], [1.18, 1.42, 3.6], [11.18, 2.95, 11.17], [1.94, 6.35, 2.76], [10.12, 9.18, 4.02], [8.82, 7.3, 11.2], [4.03, 9.29, 4.34], [4.04, 7.49, 8.5], [9.9, 9.17, 9.05], [10.32, 5.26, 1.73], [2.38, 9.97, 8.23], [8.59, 0.45, 5.08]], "Zn": [[3.94, 6.23, 5.34], [0.74, 7.0, 8.2], [5.95, 5.98, 10.36], [8.31, 3.53, 5.66], [5.59, 0.35, 1.27], [3.4, 4.9, 8.5], [11.05, 2.77, 5.83], [8.4, 5.61, 8.64]]}}, "density": {"method": "The volume that VASP's r²SCAN+rVV10 gave after the learned potential's quench.", "known_error": "It was 4% from the measured density (root mean square) in 45 oxide glasses and dense films.", "g_per_cm3": 2.75}, "thermal_conductivity": {"method": "Calculated by the harmonic theory of Allen and Feldman, in r²SCAN+rVV10 without spin, by our plane-wave PAW DFT code. That relaxed the cell's atoms again at its volume, to 0.003 eV/Å, and found its force constants by perturbation theory, at 500 eV and Γ. They were interpolated to 4×4×4 wavevectors, with the long-ranged forces of the Born charges. A mode's diffusivity sums its couplings to the others by the heat flux, and we gave that sum's delta function a Gaussian's standard deviation of 1.4 meV, which is four spacings of the lower half of the modes. The modes have Bose–Einstein statistics, and the structure is frozen at every temperature. Anharmonicity, the long free paths of sound waves, any electrons' heat and a film's interfaces are left out.", "known_error": "It usually reads low, and it failed its check on films. For about 55 bulk oxide glasses at room temperature, it gave a median 0.8 of the measured value, and 0.65 to 1.1 for eight in ten. About a quarter of those were measured as diffusivities, which we multiplied by our own heat capacities. For 19 oxide and nitride films the median was 0.8 too, but that range was 0.5 to 1.6, and it predicted the changes between one laboratory's films no better than assuming none. In–Zn and In–Ga–Zn oxides read 0.45 to 0.75, and no oxide of Hf or Zr could be checked. Other temperatures are nearly unchecked, and the cold values can be much lower still, as Si₃N₄'s was at 100 K.", "at_300_k_w_per_m_k": 0.785, "along_x_y_and_z_at_300_k_w_per_m_k": [0.879, 0.706, 0.768], "by_temperature_w_per_m_k": {"100 K": 0.414, "150 K": 0.558, "200 K": 0.658, "250 K": 0.73, "300 K": 0.785, "400 K": 0.86, "500 K": 0.907, "600 K": 0.938}}, "dielectric_response": {"method": "Perturbation theory in r²SCAN+rVV10 by our DFT code, on a shifted 2×2×2 mesh, with the ions' part from the harmonic modes at Γ. One soft mode can dominate that part in a cell.", "known_error": "These weren't themselves checked against measurements. In 356 oxide cells both constants were a median 2% above those of a method in VASP, whose static constant erred by about 25% against measured oxides. That one was 1.6 to 1.8 times too high for five of nine films with much La or Zr, and only 0.4 to 0.6 of the four highest measured constants, those of Nb₂O₅, SrTa₂O₆, LaLuO₃ and a bismuth borate.", "electronic_dielectric_constant": 2.39, "static_dielectric_constant": 5.34, "mean_born_charges_e": {"O": -1.66, "Si": 3.23, "Zn": 1.95}}, "run_times": ["r²SCAN+rVV10 relaxation, perturbation theory with a field and Allen–Feldman sums in our DFT code (100 atoms): 418 s on 16 vCPUs (AMD EPYC)."]}